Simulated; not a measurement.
{"material": "amorphous Zn₄₃Sn₃₇In₂₀ oxide", "nominal_atomic_percent": {"In": 8.1, "O": 59.51, "Sn": 14.98, "Zn": 17.41}, "how_its_cells_were_made": "The learned potential PET-MAD-S 1.6 cooled 6 melts of about 100 atoms (starting temperature 3100 to 3700 K) at 69 to 81 K/ps, with its pressure corrected to DFT's, to 45% of their starting temperature, and then to 300 K in a few ps. VASP, in r²SCAN+rVV10 without spin, then relaxed each glass's atoms and volume at 0 K. Springs kept the hot anions from pairing. So fast a quench leaves more disorder than a real glass has, and the composition may really crystallise or unmix.", "cell": "Number 5 of 6. One cell's values scatter about the glass's.", "atoms_in_the_cell": {"In": 8, "O": 60, "Sn": 15, "Zn": 18}, "structure": {"method": "A learned potential's quench, last relaxed in r²SCAN+rVV10 by our DFT code.", "cubic_cell_side_angstrom": 10.925, "positions_angstrom": {"In": [[3.15, 3.14, 1.77], [7.46, 4.11, 6.37], [8.62, 5.68, 2.37], [1.99, 0.68, 7.46], [0.06, 4.81, 6.66], [1.26, 0.45, 4.04], [5.18, 9.94, 6.77], [10.87, 9.14, 1.61]], "O": [[2.58, 1.05, 5.45], [4.64, 2.51, 3.49], [1.45, 5.41, 10.82], [5.46, 0.54, 5.19], [10.17, 1.35, 3.27], [0.91, 5.62, 4.93], [3.2, 9.95, 7.28], [4.11, 1.38, 1.08], [6.11, 0.15, 8.32], [5.84, 9.54, 2.86], [0.79, 0.1, 1.05], [6.8, 2.5, 10.25], [8.71, 9.44, 1.67], [8.46, 10.45, 4.05], [9.94, 3.97, 10.1], [3.02, 3.85, 5.7], [6.84, 1.22, 2.53], [0.31, 9.54, 3.74], [1.53, 7.86, 8.3], [1.71, 2.19, 2.94], [10.44, 8.89, 10.45], [1.57, 2.65, 0.28], [9.88, 6.2, 8.08], [0.13, 0.11, 6.2], [7.4, 9.08, 9.9], [9.36, 0.67, 9.02], [9.19, 6.38, 0.44], [1.74, 10.66, 9.39], [3.3, 10.38, 3.2], [2.59, 7.49, 4.46], [4.84, 5.58, 4.37], [10.09, 4.08, 2.3], [6.95, 6.17, 7.01], [9.37, 1.58, 0.68], [9.11, 8.88, 7.61], [3.95, 9.91, 10.59], [8.55, 3.03, 7.88], [5.11, 8.42, 5.33], [1.21, 7.5, 2.01], [4.2, 7.35, 2.09], [3.35, 7.17, 10.22], [9.08, 5.29, 5.59], [6.84, 5.63, 9.79], [2.4, 5.0, 2.58], [7.9, 8.4, 5.33], [1.72, 4.58, 8.09], [9.65, 7.35, 3.19], [10.56, 2.98, 5.78], [6.91, 4.42, 1.73], [8.41, 0.41, 6.49], [0.58, 2.06, 8.24], [4.57, 3.59, 9.44], [5.04, 8.48, 8.42], [7.76, 2.93, 4.61], [7.03, 6.91, 2.83], [4.19, 5.98, 7.52], [3.68, 2.01, 7.6], [5.55, 3.33, 6.62], [4.38, 4.8, 1.03], [10.54, 7.94, 5.8]], "Sn": [[9.56, 9.76, 5.67], [2.73, 6.45, 1.08], [7.72, 8.69, 3.31], [5.91, 4.22, 10.81], [3.05, 8.95, 9.05], [9.91, 1.63, 7.12], [8.73, 2.39, 9.89], [4.11, 8.6, 3.63], [3.74, 4.08, 7.65], [2.86, 5.41, 4.46], [8.74, 7.04, 6.54], [4.22, 2.15, 5.48], [0.18, 2.07, 1.62], [0.55, 7.48, 4.07], [4.98, 0.51, 2.69]], "Zn": [[9.72, 3.13, 4.07], [5.45, 5.84, 2.52], [10.85, 10.78, 10.06], [7.36, 0.97, 4.89], [5.69, 9.65, 10.04], [10.64, 8.16, 8.64], [5.3, 6.62, 5.97], [2.05, 6.21, 9.08], [7.94, 10.27, 8.46], [10.74, 5.14, 0.72], [8.62, 8.23, 0.05], [5.42, 1.87, 8.72], [8.61, 0.48, 2.19], [6.58, 3.07, 3.05], [5.7, 6.72, 8.68], [8.8, 5.57, 9.59], [0.98, 3.46, 9.57], [2.65, 0.36, 0.19]]}}, "density": {"method": "The volume that VASP's r²SCAN+rVV10 gave after the learned potential's quench.", "known_error": "It was 4% from the measured density (root mean square) in 45 oxide glasses and dense films.", "g_per_cm3": 6.16}, "thermal_conductivity": {"method": "Calculated by the harmonic theory of Allen and Feldman, in r²SCAN+rVV10 without spin, by our plane-wave PAW DFT code. That relaxed the cell's atoms again at its volume, to 0.003 eV/Å, and found its force constants by perturbation theory, at 500 eV and Γ. They were interpolated to 4×4×4 wavevectors, with the long-ranged forces of the Born charges. A mode's diffusivity sums its couplings to the others by the heat flux, and we gave that sum's delta function a Gaussian's standard deviation of 1 meV, which is four spacings of the lower half of the modes. The modes have Bose–Einstein statistics, and the structure is frozen at every temperature. Anharmonicity, the long free paths of sound waves, any electrons' heat and a film's interfaces are left out.", "known_error": "It usually reads low, and it failed its check on films. For about 55 bulk oxide glasses at room temperature, it gave a median 0.8 of the measured value, and 0.65 to 1.1 for eight in ten. About a quarter of those were measured as diffusivities, which we multiplied by our own heat capacities. For 19 oxide and nitride films the median was 0.8 too, but that range was 0.5 to 1.6, and it predicted the changes between one laboratory's films no better than assuming none. In–Zn and In–Ga–Zn oxides read 0.45 to 0.75, and no oxide of Hf or Zr could be checked. Other temperatures are nearly unchecked, and the cold values can be much lower still, as Si₃N₄'s was at 100 K.", "at_300_k_w_per_m_k": 0.747, "along_x_y_and_z_at_300_k_w_per_m_k": [0.742, 0.79, 0.708], "by_temperature_w_per_m_k": {"100 K": 0.424, "150 K": 0.553, "200 K": 0.642, "250 K": 0.704, "300 K": 0.747, "400 K": 0.799, "500 K": 0.827, "600 K": 0.843}}, "dielectric_response": {"method": "Perturbation theory in r²SCAN+rVV10 by our DFT code, on a shifted 2×2×2 mesh, with the ions' part from the harmonic modes at Γ. One soft mode can dominate that part in a cell.", "known_error": "These weren't themselves checked against measurements. In 356 oxide cells both constants were a median 2% above those of a method in VASP, whose static constant erred by about 25% against measured oxides. That one was 1.6 to 1.8 times too high for five of nine films with much La or Zr, and only 0.4 to 0.6 of the four highest measured constants, those of Nb₂O₅, SrTa₂O₆, LaLuO₃ and a bismuth borate.", "electronic_dielectric_constant": 4.23, "static_dielectric_constant": 13.5, "mean_born_charges_e": {"In": 3.28, "O": -2.06, "Sn": 3.91, "Zn": 2.14}}, "run_times": ["r²SCAN+rVV10 relaxation, perturbation theory with a field and Allen–Feldman sums in our DFT code (101 atoms): 670 s on 16 vCPUs (AMD EPYC)."]}